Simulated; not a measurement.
{"formula": "Ba4Bi3SbO12", "space_group": "C2/m", "property": "spin–orbit splittings at the band edges", "method": {"name": "r²SCAN with spin–orbit coupling", "program": "dft", "known_error": "In our tests on 11 semiconductors with no atom heavier than tellurium, r²SCAN's split-off energies were typically 5% under the measured ones (in Carrier and Wei, arXiv:cond-mat/0403409), while its gaps are usually too narrow, and its spin splittings have had only one test against measurement (Sakano et al., arXiv:1205.3005)."}, "notes": ["The bands, and so the gap, were made self-consistent with spin–orbit coupling, with no atom moved.", "The crystal has an inversion, which with time reversal keeps every level twofold, so no band's spins are split.", "Coordinates of k are in the reciprocal axes of the conventional cell."], "caution": "Some of these results are doubtful; see the notes after them.", "structure": {"cell": {"a": 10.55, "b": 6.095, "c": 10.618, "beta": 108.92}, "sites": [["Ba", "4i", 0.1297, 0, 0.3831], ["Ba", "4i", 0.3763, 0, 0.1275], ["Bi", "2a", 0, 0, 0], ["Bi", "4i", 0.2473, 0, 0.7482], ["Sb", "2d", 0, 0.5, 0.5], ["O", "4i", 0.0832, 0, 0.843], ["O", "4i", 0.4129, 0, 0.6421], ["O", "8j", 0.1295, 0.2682, 0.5986], ["O", "8j", 0.139, 0.2436, 0.1005]], "relaxed_in": "r²SCAN", "starting_structure": "a guess, made by putting other elements into another crystal's structure, and relaxing or resizing it with learned potentials"}, "values": {"r²SCAN_gap_without_the_coupling_eV": 0.99, "r²SCAN_gap_with_the_coupling_eV": 0.9, "valence_top_at": "near k = (0.45, 0.48, −0.42)", "conduction_bottom_at": "zone-boundary point k = (1, 0, 0)", "valence_spin_splitting_meV": 0, "valence_spin_splitting_coefficient_α_eV_Å": 0, "conduction_spin_splitting_meV": 0, "conduction_spin_splitting_coefficient_α_eV_Å": 0}, "ground_state": {"method": "r²SCAN", "program": "dft", "energy_above_hull_meV_per_atom": 2, "magnetic_order": "none"}, "notes_on_the_results": {"notes": ["In so narrow a gap the coupling may have inverted the bands, which this calculation doesn't check.", "Without the coupling, neither edge is a threefold level that lies clear of the other bands, so no split-off energy is given.", "The remaining notes are on the crystal's structure and ground state.", "At its size, the gap in r²SCAN is typically 20 to 40% too narrow, by our tests, and can be under half the real one."]}, "run_times": {"this_property": ["r²SCAN+SOC single point with band energies (20 atoms, 63 k-points, with a search for the band edges over many further k-points): 40 s on 16 vCPUs (AMD EPYC)."]}}